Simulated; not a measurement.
{"formula": "VCoRuSi", "space_group": "F-43m", "property": "orbital make-up of the electronic states", "method": {"name": "r²SCAN, with Löwdin's projections of the states", "program": "our DFT code", "known_error": "In our tests on 61 crystals, our DFT code and VASP agreed within 0.05 eV on a centre and 1 point on a share nine times in ten, but another choice of orbitals often changes a share by 10 to 60% of itself, and typically moves a centre by 0.1 eV, or by 0.3 for an early metal's d and 0.7 for a metal's p."}, "notes": ["Our DFT code projects the states on free atoms' orbitals, made orthogonal by Löwdin's method, and our own script averages over energy, so counts and shares are approximate.", "A shell's centre is the mean energy of the middle 80% of its filled states, over all its element's atoms, and its marks are the means around their 10% and 90% points. Its count includes its share of the bonds, so a formally empty shell has one too.", "Energies are from the Fermi level, and states are counted down to −12 eV, or −17 for V 3d and Si 3p. A shell may have gaps between its marks, so its centre is a mean and needn't be a level. Weight in a distant band can pull a mark far out, and the centre too.", "Densities of states are of both spins, and are converged to about 5%, except beside narrow peaks and in dips. Those at the Fermi level are averaged over about 0.1 eV, so beside a steep edge they take in its tail.", "The rest of the states lies in shells that aren't named, such as most elements' outer s, or in no orbital, as between the atoms. Most metals' empty p shells aren't projected on, so their neighbours' counts and shares take in part of that weight.", "The remaining notes are on the crystal's structure and ground state.", "r²SCAN puts the magnetic metals Cr, Fe and Co too low in energy beside many of their compounds, so one that has been made can seem unstable, most of all where that element is among its competing phases.", "r²SCAN can give a metal moments that are too large, or that the real one lacks, and can choose the wrong order."], "values": {"filled_shells": {"V 3d": {"electrons_per_atom": 3.9, "centre_eV": -2.52, "lower_mark_eV": -5.4, "upper_mark_eV": -0.3}, "Co 3d": {"electrons_per_atom": 7.9, "centre_eV": -2.38, "lower_mark_eV": -4.5, "upper_mark_eV": -0.8}, "Ru 4d": {"electrons_per_atom": 7.5, "centre_eV": -3.33, "lower_mark_eV": -5.8, "upper_mark_eV": -1.3}, "Si 3p": {"electrons_per_atom": 3.0, "centre_eV": -4.69, "lower_mark_eV": -6.7, "upper_mark_eV": -1.5}}, "states_at_the_fermi_level_per_eV_per_atom": null, "mean_states_per_eV_per_atom_in_ranges_from_the_fermi_level": {"−1.5 to 0 eV": 0.81, "−0.3 to 0 eV": 0.74, "0 to 0.3 eV": 0.1, "0 to 1.5 eV": 0.8}, "shares_at_the_fermi_level_percent": {"V 3d": 50, "Co 3d": 21, "Ru 4d": 17, "Si 3p": 9, "the rest": 3}, "states_at_the_fermi_level_per_eV_per_atom_of_its_element": null}, "structure": {"cell": {"a": 5.798}, "sites": [["V", "4a", 0, 0, 0], ["Co", "4c", 0.25, 0.25, 0.25], ["Ru", "4d", 0.75, 0.75, 0.75], ["Si", "4b", 0.5, 0.5, 0.5]], "relaxed_in": "r²SCAN", "starting_structure": "a calculated one from the Open Quantum Materials Database"}, "ground_state": {"method": "r²SCAN", "program": "our DFT code", "energy_above_hull_meV_per_atom": 18, "magnetic_order": "ferromagnetic"}, "notes_on_the_results": {"notes": ["No value is given for the states at the Fermi level, since the states vary too steeply with energy there for an average to describe them.", "Within 1.5 eV of the Fermi level the density of states, per eV and atom and averaged over about 0.1 eV, is highest (2.30) at the upper end of that range. Within 1.5 eV of the Fermi level it is lowest (0.087) at +0.20 eV."]}, "run_times": {"this_property": ["Our DFT code, r²SCAN single point with density of states (4 atoms, 11×11×11 k-mesh, 20×20×20 k-mesh for the density of states, spin-polarised): 57 s on 4 vCPUs (Intel Xeon)."]}}